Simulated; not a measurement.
{"formula": "BaCaMg2Pd", "space_group": "P4/mmm", "property": "Bader charges", "method": {"name": "r²SCAN, with Bader's analysis of the density", "program": "our DFT code", "known_error": "In our tests on over 100 crystals, our DFT code's and VASP's mean charges of an element differed by 0.01 e in the median, and by about 0.3 e at most, in perchlorates, where our DFT code's match a calculation with all the electrons."}, "notes": ["A Bader charge is not an oxidation state: in a salt it's usually smaller, and in an alloy it also counts how the atoms share the space.", "Our own script averages the atoms' charges, and gives any maximum of the density on a bond between two like atoms of a non-metal or metalloid to those atoms.", "The remaining notes are on the crystal's structure and ground state.", "r²SCAN can give a metal moments that are too large, or that the real one lacks, and can choose the wrong order."], "caution": "Some of these results are doubtful; see the notes after them.", "structure": {"cell": {"a": 5.331, "c": 5.414}, "sites": [["Ba", "1a", 0, 0, 0], ["Ca", "1c", 0.5, 0.5, 0], ["Mg", "2e", 0, 0.5, 0.5], ["Pd", "1d", 0.5, 0.5, 0.5]], "relaxed_in": "r²SCAN", "starting_structure": "a calculated one from the Alexandria database"}, "values": {"mean_charges_e": null}, "ground_state": {"method": "r²SCAN", "program": "our DFT code", "energy_above_hull_meV_per_atom": 79, "magnetic_order": "ferromagnetic"}, "notes_on_the_results": {"notes": ["A run for this analysis departs from the ground state's: a moment differs by 0.81 μB. So one of the two isn't converged, or they are in different states. For that reason its figures, which follow, don't count as the crystal's values.", "Bader charges, in e, as each element's mean: Ba +0.87, Ca +1.16, Mg +0.86 and Pd −3.76.", "The atoms' regions have mean volumes, in Å³, of: Ba 36.6, Ca 18.3, Mg 18.3 and Pd 62.3."]}, "run_times": {"this_property": ["Our DFT code, r²SCAN single point with Bader charges, 2 runs (5 atoms, 588 k-points, spin-polarised): 44 to 45 s each on 4 vCPUs (AMD EPYC)."]}}